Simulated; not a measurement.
{"formula": "Ba2CaMnFe2F14", "space_group": "C2/c", "property": "electric field gradients and quadrupole couplings", "method": {"name": "r²SCAN+U (U = 1.7 eV on Mn and 2.5 eV on Fe)", "program": "dft", "known_error": "In our tests on 74 crystals, none a known magnet or with a U, 83 quadrupole couplings lay typically 10% from the measured ones, but small ones can be far off, and in four salts with nearly degenerate d orbitals Fe's Mössbauer splittings were mostly 1.6 to 3 times too large."}, "notes": ["The gradients are for atoms at rest. Vzz is the tensor's principal value of largest size. A coupling is the size of eQVzz/h, for the isotope's tabulated quadrupole moment Q (Stone, IAEA, INDC(NDS)-0833, 2021). A site's number counts its element's sites in the structure's order.", "The gradients are those of the magnetic state, whose order, uneven filling of the orbitals or slight distortion can give a site a gradient or an asymmetry that the structure's symmetry forbids. Where it makes a site's atoms differ, the largest is given. An NQR line leaves out the hyperfine field of that order, which would split it.", "The remaining notes are on the crystal's structure and ground state.", "In our tests on five chlorides and bromides, the gap in r²SCAN with a U was up to 1.5 eV too narrow. We have tested no fluoride, whose gap may be several eV too narrow.", "r²SCAN+U can choose the wrong magnetic order, or give one to a crystal that really has none."], "caution": "Some of these results are doubtful; see the notes after them.", "values": {"sites": {"Ba": {"Vzz_1e21_V_per_m2": 6.16, "asymmetry": 0.38, "isotope": "137Ba", "quadrupole_coupling_size_MHz": 35.1, "highest_NQR_line_MHz": 18.0}, "Ca": {"Vzz_1e21_V_per_m2": 3.08, "asymmetry": 0.97, "isotope": "43Ca", "quadrupole_coupling_size_MHz": 3.03, "highest_NQR_line_MHz": 0.584}, "Mn": {"Vzz_1e21_V_per_m2": -5.27, "asymmetry": 0.72, "Vzz_axis": "towards a neighbouring F", "isotope": "55Mn", "quadrupole_coupling_size_MHz": 42.1, "highest_NQR_line_MHz": 11.7}, "Fe": {"Vzz_1e21_V_per_m2": -2.61, "asymmetry": 0.91}, "F1": {"Vzz_1e21_V_per_m2": 6.16, "asymmetry": 0.43}, "F2": {"Vzz_1e21_V_per_m2": 4.08, "asymmetry": 0.84}, "F3": {"Vzz_1e21_V_per_m2": 7.05, "asymmetry": 0.62}, "F4": {"Vzz_1e21_V_per_m2": 5.46, "asymmetry": 0.07}, "F5": {"Vzz_1e21_V_per_m2": 5.24, "asymmetry": 0.49}, "F6": {"Vzz_1e21_V_per_m2": 4.98, "asymmetry": 0.16}, "F7": {"Vzz_1e21_V_per_m2": 5.11, "asymmetry": 0.39}}}, "structure": {"cell": {"a": 13.727, "b": 5.388, "c": 14.984, "beta": 91.39}, "sites": [["Ba", "8f", 0.1921, 0.4522, 0.1221], ["Ca", "4e", 0, 0.9428, 0.25], ["Mn", "4a", 0, 0, 0], ["Fe", "8f", 0.1192, 0.4947, 0.3761], ["F", "8f", 0.0106, 0.4029, 0.6565], ["F", "8f", 0.0557, 0.0957, 0.1226], ["F", "8f", 0.085, 0.3223, 0.4839], ["F", "8f", 0.126, 0.2161, 0.2966], ["F", "8f", 0.1279, 0.2014, 0.9517], ["F", "8f", 0.161, 0.2869, 0.7778], ["F", "8f", 0.2528, 0.4436, 0.4108]], "relaxed_in": "r²SCAN+U (U = 1.7 eV on Mn and 2.5 eV on Fe)", "starting_structure": "a calculated one from the Materials Project"}, "ground_state": {"method": "r²SCAN+U", "program": "dft", "energy_above_hull_meV_per_atom": 0, "magnetic_order": "ferrimagnetic", "kind_of_order_is_decided_in_this_method": false}, "notes_on_the_results": {"notes": ["By Löwdin's projections, Mn's d orbitals hold 5.17 electrons, and dxy + dx²−y² − (dxz + dyz)/2 − dz² is −0.03, with z along the axis of Vzz. These counts move charge from anions to cations, so they compare only between sites with like neighbours, and to about 0.03 electron. A positive imbalance makes Vzz more positive, but uneven p orbitals, which aren't counted, often outweigh it.", "Where the asymmetry is near 1, Vzz's sign and axis say little.", "The remaining notes are on the crystal's structure and ground state.", "The magnetic order is undecided, since the lowest states are too close to rank with confidence."]}, "run_times": {"this_property": ["r²SCAN+U single point with electric field gradients (40 atoms, 80 k-points, spin-polarised): 1.7 min on 16 vCPUs (Intel Xeon).", "r²SCAN+U single point (40 atoms, 80 k-points, spin-polarised): 2.6 min on 16 vCPUs (Intel Xeon).", "Together these used 70 vCPU-minutes."]}}